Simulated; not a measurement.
{"formula": "BaCo3V2O8(OH)2", "space_group": "R-3m", "property": "effective masses", "method": {"name": "r²SCAN+U without spin–orbit coupling or phonons, as the bare bands' conductivity masses, averaged over each edge's carriers at 300 K", "program": "The DFT code and BoltzTraP2 26.3.1"}, "notes": ["A carrier's mass is the harmonic mean over directions.", "The distance to the next band is the least at one k-point, among the states within 0.1 eV of the edge.", "The masses are averaged over magnetic domains.", "The moments are held in their order, which a real crystal may have lost at 300 K. Another order, even of nearly the same energy, can halve or double a heavy mass.", "Values are capped at 50 mₑ. A heavier mass is only rough, and the interpolation's noise can make it far too light.", "These masses can depend strongly on the U, and with the same U two codes differed by a quarter in one of our tests. Real carriers in such a crystal may hop as small polarons, which are left out.", "The remaining notes are on the crystal's structure and ground state.", "In our tests on oxides, the gap in r²SCAN with a U missed measured ones by 0.5 eV on average, and was about as often too wide as too narrow.", "r²SCAN+U can choose the wrong magnetic order, or give one to a crystal that really has none."], "caution": "Some of these results are doubtful; see the notes after them.", "structure": {"cell": {"a": 5.911, "c": 21.1}, "sites": [["Ba", "3a", 0, 0, 0], ["Co", "9d", 0.5, 0, 0.5], ["V", "6c", 0, 0, 0.4134], ["O", "6c", 0, 0, 0.2126], ["O", "6c", 0, 0, 0.3345], ["O", "18h", 0.162, 0.838, 0.5612], ["H", "6c", 0, 0, 0.2596]], "relaxed_in": "r²SCAN+U (U = 2.3 eV on Co and 1 eV on V)", "starting_structure": "a measured one from the Crystallography Open Database"}, "values": {"electron_mass_mₑ": 13, "electron_masses_by_direction_mₑ": {"in the ab plane": 12, "along c": 19}, "electron_density_of_states_mass_mₑ": 11, "effective_density_of_conduction_states_at_300_K_per_cm3": 9.7e+20, "distance_to_the_next_conduction_band_of_its_spin_eV": 0.0, "hole_mass_mₑ": 8.6, "hole_masses_by_direction_mₑ": {"in the ab plane": 6.0, "along c": "over 50"}, "hole_density_of_states_mass_mₑ": 7.8, "effective_density_of_valence_states_at_300_K_per_cm3": 5.5e+20, "distance_to_the_next_valence_band_of_its_spin_eV": 0.01}, "ground_state": {"method": "r²SCAN+U", "program": "dft", "energy_above_hull_meV_per_atom": 0, "magnetic_order": "antiferromagnetic"}, "notes_on_the_results": {"notes": ["Holes: 6.01 mₑ in the ab plane and 69 along c, with a harmonic mean of 8.63. Their density-of-states mass, with all bands and valleys, is 7.82 mₑ. At the edge's own wavevector, the next band of its spin lies 0.09 eV lower. Among the states within 0.1 eV of the edge, that vertical distance falls to about 0.01 eV.", "The magnetic cell is twice as large as the crystal's primitive cell. That folds the bands, so the next band can be the same one, brought from another wavevector."], "on_the_method": {"known_error": "We have no test on magnets or on bands as narrow as its electrons' and holes', whose masses depend strongly on the functional and the U, and whose real carriers often hop as small polarons."}}, "run_times": {"this_property": ["r²SCAN+U single point with band energies, 8 runs (36 atoms, 100 k-points, spin-polarised): from 59 s (bands at 1 k-point) to 5.2 min (bands at 160 k-points) on 16 vCPUs, summing to 25 min.", "BoltzTraP2, band interpolation and Boltzmann transport (36 atoms, 30 bands, 356 irreducible k-points): 10 s on 4 vCPUs (AMD EPYC).", "Together these used 6.6 vCPU-hours."]}}